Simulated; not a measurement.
{"formula": "Rb2AgCaCl5", "space_group": "Cmc2_1", "property": "refractive index and optical absorption", "method": {"name": "r²SCAN+rVV10 by independent particles, moved to HSE06's gap, without excitons, local fields, phonons or spin–orbit coupling", "program": "dft", "known_error": "In our tests on 54 crystals with direct gaps over 1.2 eV, it missed the refractive index measured below the gap by 3% on average, while Abbe numbers were about a quarter too high, and absorption near the edge was often only half the measured."}, "notes": ["The onsets rest on HSE06's gap, which is too narrow in such halides, and leave out excitons, which lower a real edge and so take back part of that error. In our tests on five, that gap lay from 1.5 eV under the measured edge of absorption to 0.3 above it.", "The remaining notes are on the crystal's structure and ground state.", "r²SCAN+rVV10 puts Cu's and Ag's filled d levels too high, so such a compound's gap is typically 1 to 2 eV too narrow, and can close."], "caution": "The crystal's structure or ground state is in some doubt; see the notes after the results.", "values": {"refractive_index_at_long_wavelengths": 1.68, "electronic_permittivity": 2.84, "refractive_index_at_589_nm": 1.71, "birefringence_at_long_wavelengths": 0.007, "birefringence_at_589_nm": 0.007, "abbe_number": 44, "onset_of_direct_absorption_at_1_per_μm_eV": 4.75, "onset_above_band_gap_eV": 0.13, "onset_of_direct_absorption_at_10_per_μm_eV": 6.68, "direct_absorption_at_589_nm_per_μm": 0, "efficiency_of_an_ideal_solar_cell_0.5_μm_thick_by_direct_absorption_percent": 0.0}, "structure": {"cell": {"a": 4.19, "b": 18.1, "c": 13.291}, "sites": [["Rb", "4a", 0, 0.1097, 0], ["Rb", "4a", 0, 0.1326, 0.3832], ["Ag", "4a", 0, 0.4862, 0.2252], ["Ca", "4a", 0, 0.2045, 0.6791], ["Cl", "4a", 0, 0.0566, 0.6322], ["Cl", "4a", 0, 0.2864, 0.0434], ["Cl", "4a", 0, 0.3087, 0.3145], ["Cl", "4a", 0, 0.3551, 0.6889], ["Cl", "4a", 0, 0.4961, 0.9105]], "relaxed_in": "r²SCAN+rVV10", "starting_structure": "a calculated one from the Alexandria database"}, "ground_state": {"method": "r²SCAN+rVV10", "program": "dft", "energy_above_hull_meV_per_atom": 13, "magnetic_order": "none"}, "notes_on_the_results": {"notes": ["Every transition is moved up by 1.04 eV, which makes the least direct gap 4.62 eV, as in HSE06. That is also its band gap.", "The transition across r²SCAN+rVV10's least direct gap, at Γ, is weak: its Kane energy 2|p|²/m is 0.76 eV, as a mean over polarisations (2.3 along a, 0.00 along b and 0.00 along c). The first transition at that point whose mean Kane energy is 1 eV or more lies 1.65 eV higher.", "Some polarisation reaches 1 per μm at 4.64 eV, and at 5.41 eV all of them do, a spread of 0.78 eV. By axis, it is first reached at 4.64 eV along a, 5.41 eV along b and 4.85 eV along c.", "Up to 12 eV, the mean ε₂, smoothed by 0.1 eV, has peaks of 3.7 at 8.5 eV and 3.9 at 10.2 eV.", "The remaining notes are on the crystal's structure and ground state.", "The crystal's relaxation moved far from the starting structure."]}, "run_times": {"this_property": ["HSE06 single point with band energies (18 atoms, 10 k-points, bands at 3 k-points): 46 s on 16 vCPUs (Intel Xeon).", "r²SCAN+rVV10 single point with independent-particle optics (18 atoms, 40 k-points, 20-point k-mesh for the optics, 182 bands, k·p interpolation between the k-points): 4.0 min on 4 vCPUs (Intel Xeon).", "r²SCAN+rVV10 single point with independent-particle optics (18 atoms, 40 k-points, 1 k-point for the optics, 54 empty bands): 2.2 min on 4 vCPUs (Intel Xeon).", "Together these used 37 vCPU-minutes."]}}